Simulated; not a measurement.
{"formula": "CaZn2(PO4)2", "space_group": "P-1", "property": "elastic stiffness", "method": {"name": "r²SCAN, from the stresses under strains of about 1% with the atoms relaxed, at 0 K", "program": "dft", "known_error": "In our tests of r²SCAN on semiconductors and insulators without moments, the bulk modulus was typically 6% from the measured one (167 crystals), and the shear modulus 4%, mostly too high (57)."}, "notes": ["The constants are the independent ones, in Voigt's notation, with x along a and y in the plane of a and b.", "The first three moduli are a polycrystal's, as Hill's means of Reuss's and Voigt's bounds, and they give the sound speeds and the Debye temperature. The hydrostatic bulk modulus is a single crystal's, in the limit of zero pressure. The minimum conductivity is Cahill's estimate of what vibrations alone would carry in the same solid fully disordered, at high temperature, and isn't the crystal's.", "An elastically stable crystal can still have unstable vibrations.", "The remaining notes are on the crystal's structure and ground state.", "The gap in r²SCAN is typically 20 to 30% too narrow, by our tests."], "structure": {"cell": {"a": 4.963, "b": 8.411, "c": 8.955, "alpha": 113.74, "beta": 102.32, "gamma": 94.29}, "sites": [["Ca", "2i", 0.2236, 0.2319, 0.0552], ["Zn", "2i", 0.1631, 0.4213, 0.7156], ["Zn", "2i", 0.3795, 0.11, 0.4134], ["P", "2i", 0.1101, 0.7802, 0.6932], ["P", "2i", 0.3144, 0.7071, 0.1785], ["O", "2i", -0.0073, 0.6697, 0.1471], ["O", "2i", 0.0094, 0.3857, 0.293], ["O", "2i", 0.0405, 0.9395, 0.8299], ["O", "2i", 0.0588, 0.2259, 0.4792], ["O", "2i", 0.3793, 0.7539, 0.0425], ["O", "2i", 0.4243, 0.7876, 0.7025], ["O", "2i", 0.4352, 0.8674, 0.3556], ["O", "2i", 0.4365, 0.5495, 0.1948]], "relaxed_in": "r²SCAN", "starting_structure": "a calculated one from the Materials Project"}, "values": {"bulk_modulus_GPa": 67.8, "shear_modulus_GPa": 31.9, "young_modulus_GPa": 82.7, "poisson_ratio": 0.3, "elastically_stable": true, "elastic_constants_GPa": {"C11": 122, "C12": 55.2, "C13": 42.0, "C22": 107, "C23": 50.0, "C33": 104, "C44": 32.1, "C55": 38.5, "C66": 35.6, "C14": -15.2, "C15": -2.3, "C16": -2.8, "C24": 0.9, "C25": -5.6, "C26": -9.5, "C34": -1.7, "C35": 0.5, "C36": -10.2, "C45": -3.5, "C46": -1.8, "C56": -10.7}, "density_g_per_cm3": 3.64, "hydrostatic_bulk_modulus_GPa": 65.9, "bulk_modulus_bounds_GPa": [65.9, 69.7], "shear_modulus_bounds_GPa": [30.1, 33.6], "universal_anisotropy_index": 0.63, "bulk_over_shear_modulus": 2.13, "young_moduli_along_x_y_z_GPa": [82.6, 68.6, 76.4], "linear_compressibilities_along_x_y_z_per_TPa": [4.52, 4.66, 6.01], "longitudinal_sound_speed_km_per_s": 5.5, "transverse_sound_speed_km_per_s": 2.96, "mean_sound_speed_km_per_s": 3.3, "debye_temperature_K": 422, "minimum_lattice_thermal_conductivity_W_per_m_K": 1.2}, "ground_state": {"method": "r²SCAN", "program": "dft", "energy_above_hull_meV_per_atom": 0, "magnetic_order": "none"}, "run_times": {"this_property": ["r²SCAN relaxation in a fixed cell for the elastic constants, 13 runs (26 atoms, 60 k-points): from 11 s (2 steps) to 33 s (6 steps) on 16 vCPUs, summing to 4.9 min."]}}